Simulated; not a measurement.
{"formula": "GeIrSe", "space_group": "P2_1/c", "property": "band gap", "method": {"name": "HSE06, without phonons or spin–orbit coupling, but for the values that name the coupling", "program": "dft", "known_error": "In our tests on nine compounds of Pd, Pt or Ir without moments, none an oxide, fluoride or chloride, HSE06 missed the measured gap by 0.3 eV on average, either way."}, "notes": ["In our tests on eight semiconductors of Ru or Ir, HSE06's gaps were 0.3 eV wider than measured on average, and r²SCAN's were the nearer in six.", "HSE06's band edges were sought on its k-mesh, at points where the ground state's bands lie at or near their edges, and where its own levels pointed to a narrower gap. So a place that symmetry doesn't fix is usually taken from those bands, and is only rough.", "The change that spin–orbit coupling makes to the gap is from HSE06 made self-consistent with it.", "Coordinates of k are in the reciprocal axes of the conventional cell."], "structure": {"cell": {"a": 6.155, "b": 6.15, "c": 6.263, "beta": 113.4}, "sites": [["Ge", "4e", 0.1551, 0.1416, 0.3257], ["Ir", "4e", 0.2286, 0.0035, 0.7089], ["Se", "4e", 0.3405, 0.6194, 0.6319]], "relaxed_in": "r²SCAN", "starting_structure": "a guess, made by putting other elements into another crystal's structure, and relaxing or resizing it with learned potentials"}, "values": {"band_gap_eV": 1.45, "gap_type": "indirect", "valence_top_at": "zone-boundary point k = (0.5, 0, 0)", "conduction_bottom_at": "near k = (0.13, 0.4, −0.42)", "least_direct_gap_eV": 1.66, "least_direct_gap_at": "near k = (0.1, 0.45, −0.5)", "band_gap_with_spin_orbit_eV": 1.43, "least_direct_gap_with_spin_orbit_eV": 1.61}, "ground_state": {"method": "r²SCAN", "program": "dft", "energy_above_hull_meV_per_atom": 0, "band_gap_eV": 1.0, "band_gap_with_spin_orbit_eV": 0.99, "magnetic_order": "none"}, "notes_on_the_results": {"notes": ["The remaining notes are on the crystal's structure and ground state.", "An estimate puts this formula's other structure higher. It rests on a stored DFT result in the DFT code's r²SCAN+rVV10, shifted by a fit to the scale of the DFT code's r²SCAN. Only the shift depends on a structure that a learned potential relaxed."]}, "run_times": {"this_property": ["HSE06 single point with band energies, 2 runs (12 atoms): 24 s (20 k-points, bands at 3 k-points) and 29 s (72 k-points, bands at 7 k-points) on 16 vCPUs.", "HSE06+SOC single point with band energies (12 atoms, 20 k-points, bands at 3 k-points): 71 s on 32 vCPUs (AMD EPYC).", "Together these used 52 vCPU-minutes."]}}